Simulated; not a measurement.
{"reaction": "RhF3 + SiH4 → RhHF2 + SiH3F", "what": "Exchange of F in rhodium trifluoride with SiH4, giving the hydride and SiH3–F, in the gas", "about": "Each species is calculated as one uncharged molecule in vacuum, in its lowest form found, whatever its form in a real solid, liquid or vapour. Molecules are chosen to fill series, and some have never been made.", "series": ["Exchange of F in MF3 with SiH4, giving the hydride and SiH3–F, in the gas", "Exchange of X in RhX3 with SiH4, giving the hydride and SiH3–X, in the gas", "Exchange of F in RhF3 with a co-reactant, in the gas"], "method": {"program": "The DFT code, in Gaussian basis sets, with all electrons and scalar relativity (X2C).", "structures": "Shapes, conformers and spins were searched with the learned potential OrbMol-v2. The lowest few of each spin were then relaxed in PBE0-D3(BJ), which also gave the harmonic vibrations. That used x2c-TZVPPall on C and H, and the energies' basis on other atoms.", "energies": "Single points on those structures, each with a search for lower electronic states, in x2c-TZVPPall (quadruple zeta from K on) with added diffuse functions, and with no counterpoise correction. Open shells are unrestricted, and so is a singlet where that lowers it. Each species has the spin that is lowest in ωB97M-V, which is the main method. ωB97M(2) is a double hybrid. Its second-order term can fail badly for a partly filled d shell, above all in the first row.", "CCSD(T)": "On restricted Hartree–Fock orbitals, in x2c-TZVPPall, plus MP2's change on going to x2c-QZVPPall with added diffuse functions. Hf to Hg instead have cc-pwCVTZ-PP and cc-pwCVQZ-PP, with core potentials. The valence is correlated, with any shells just under it, and the rest is frozen. It isn't extrapolated to a complete basis. Where CCSD(T)'s reference wasn't Hartree–Fock's lowest determinant, both runs of MP2 kept that reference, by maximum overlap. ", "thermal_terms": "An ideal gas at 1 bar, of rigid rotors with PBE0-D3(BJ)'s unscaled harmonic vibrations. The entropy of modes under about 100 cm⁻¹ is damped by Grimme's formula. Only one conformer counts, so entropies and free energies of floppy molecules are rough. All the methods share these terms, and the spin–orbit shift.", "charges_and_bond_orders": "Intrinsic charges and spin populations come from the DFT code's own form of intrinsic atomic orbitals, and bond orders are Wiberg–Mayer indices in similar orbitals.", "spin_orbit_coupling": "Its shift is that of self-consistent two-component PBE0, in a triple-zeta basis with spin–orbit core potentials on heavy atoms. A light degenerate radical has its first-order lowering instead, and a free F, Cl or Br atom has its hydride's shift plus that lowering (an atom's from the DFT code's built-in PBE atom)."}, "check_against_measurements": "This reaction counts as unchecked, as the check had too few cases like it. On 30 measured exchange enthalpies (nearly all the mean, per ligand, of replacing all of a centre's halides, methyls or hydrides with HF or water), ωB97M-V is off by a mean of 5 kJ/mol (11%), and passes the marks that were set beforehand.", "check_of_the_search": "Of 139 random reactions that were searched again, with 2.5 times the effort and other random starts, 0 of 263 species and 2 of 32 saddles came out over 4 kJ/mol lower. The largest fall in a barrier was 41 kJ/mol (13%). The reaction enthalpies moved by a mean of 0.1 kJ/mol (0.04%). That leaves out 1 whose repeat hadn't ended.", "doubts": ["Some of these results are doubtful; see the notes after them."], "products_less_reactants": {"enthalpy_at_298_K_kJ_per_mol": {"ωB97M-V": -204.4, "PBE0-D3(BJ)": -191.4, "r²SCAN-D4": -180.5, "ωB97M(2)": -195.1, "CCSD(T)": -215.0}, "agreement": "The 5 values agree on its sign. They span 35 kJ/mol, or 17% of ωB97M-V's.", "its_parts_kJ_per_mol": {"ωB97M-V electronic energy": -205.4, "spin–orbit shift": 0.7, "PBE0-D3(BJ) zero-point energy": 1.3, "heating to 298 K": -1.0}, "PBE0-D3(BJ)_entropy_at_298_K_J_per_mol_K": 9, "ωB97M-V_Gibbs_energy_at_1_bar_kJ_per_mol": {"298 K": -207, "500 K": -209, "700 K": -211}, "D3(BJ)_dispersion's_part_of_PBE0's_value_kJ_per_mol": 0.1}, "barrier": {"path": "One step, in the reactant's spin, in which one molecule of silane passes a hydrogen to the centre and takes the ligand, through a four-membered ring. No other mechanism was searched, and one may be faster. Oxidative addition followed by reductive elimination, a common path on a centre with d electrons to spare, wasn't searched.", "search": "It's the lowest found in 16 tries with the learned potential OrbMol-v2, refined in ωB97M-V. It was followed downhill to both sides in ωB97M-V too.", "check_against_measurements": "This kind of step is unchecked, as the check had no such case. A check on 9 measured activation energies (of β-hydride elimination from alkyls of B, Al and Ga, and of the decay of SiH4, Si2H6 and GeH4) missed its marks, as only 5 gave a saddle in PBE0. With ωB97M-V added for such saddles, 9 of the same cases give one, and ωB97M-V is off by a mean of 10 kJ/mol (6.3%), and most on Si2H6, whose saddle lies under its products. Its changes between like molecules are 83% off, and too few are clear for a verdict.", "notes": ["PBE0-D3(BJ) gave no saddle here that could be followed down to both sides, so for this barrier the structures and vibrations of the saddle and the reactants are ωB97M-V's.", "The saddle lies below the separate reactants, which first bind to each other."], "from_the_separate_reactants_to_the_saddle_without_tunnelling": {"enthalpy_at_298_K_kJ_per_mol": {"ωB97M-V": -58.3, "PBE0-D3(BJ)": -58.8, "r²SCAN-D4": -62.5, "ωB97M(2)": -53.6, "CCSD(T)": -54.5}, "agreement": "The 5 values agree on its sign. They span 9 kJ/mol, or 15% of ωB97M-V's.", "its_parts_kJ_per_mol": {"ωB97M-V electronic energy": -61.3, "spin–orbit shift": -0.6, "ωB97M-V zero-point energy": 7.3, "heating to 298 K": -3.6}, "ωB97M-V_entropy_at_298_K_J_per_mol_K": -146, "ωB97M-V_Gibbs_energy_at_1_bar_kJ_per_mol": {"298 K": -15, "500 K": 15, "700 K": 45}, "D3(BJ)_dispersion's_part_of_PBE0's_value_kJ_per_mol": -7.7}, "saddle_in_ωB97M-V_with_PBE0's_charges_and_orders": {"imaginary_wavenumber_cm⁻¹": 171, "breaking": [{"bond": "Si–H", "length_Å": 1.707, "order": 0.47}, {"bond": "Rh–F", "length_Å": 1.974, "order": 0.36}], "forming": [{"bond": "Rh–H", "length_Å": 1.679, "order": 0.36}, {"bond": "F–Si", "length_Å": 1.934, "order": 0.28}], "moving_hydrogen's_intrinsic_charge_e": -0.18, "centre's_intrinsic_charge_e": 1.37, "atoms_Å": "Rh 0.000 0.000 0.000; F -0.602 -0.642 -1.653; F -1.612 0.104 0.857; F 1.893 0.006 -0.561; Si 2.446 0.923 1.050; H 0.794 0.615 1.346; H 2.295 1.525 2.400; H 2.773 2.055 0.178; H 3.367 -0.200 1.249"}}, "rates": {"method": "Transition-state theory for this one path, with no tunnelling or recrossing, for a free precursor molecule in 100 Pa of the co-reactant. It's capped where the step or its reverse would outrun the collisions of hard spheres 5 Å across. Oxidative addition followed by reductive elimination, a common path on a centre with d electrons to spare, wasn't searched. It's the forward rate alone, in the high-pressure limit, so a small molecule at a reactor's pressure can be far slower, and a surface far faster. The rates aren't checked against measurements, and an error of 10 kJ/mol changes one 8-fold at 300 °C. The methods share their entropies, whose error can be tenfold too, and isn't in the spread.", "200 °C": "In every method it's at the cap that the reactants' meeting sets, 10^6.9 per s, so the energies don't limit it.", "300 °C": "In every method it's at the cap that the reactants' meeting sets, 10^6.8 per s, so the energies don't limit it.", "400 °C": {"log10_of_the_rate_per_s": {"ωB97M-V": 6.8, "PBE0-D3(BJ)": 6.8, "r²SCAN-D4": 6.8, "ωB97M(2)": 6.6, "CCSD(T)": 6.7}, "spread_across_methods_in_powers_of_ten": 0.2, "at the cap that the reactants' meeting sets": ["ωB97M-V", "PBE0-D3(BJ)", "r²SCAN-D4"]}}, "species": [{"species": "RhF3", "name": "rhodium trifluoride", "formula": "F3Rh", "spin": "triplet", "⟨S²⟩_in_ωB97M-V": 2.009, "spins_tried": ["singlet", "triplet", "quintet"], "electronic_energies_of_other_low_spins_over_this_one_kJ_per_mol": {"broken-symmetry singlet (a mixture of spins, with ⟨S²⟩ = 1.00 in ωB97M-V)": {"ωB97M-V": 34.6, "PBE0-D3(BJ)": 34.7, "r²SCAN-D4": 35.4, "ωB97M(2)": 35.2}}, "starts_relaxed": {"by the learned potential": 54, "by DFT, until clearly higher": 15}, "in_PBE0-D3(BJ)": {"bonds_to_the_centre": [{"ligand": "F", "count": 1, "distances_Å": {"Rh–F": 1.845}, "bond_order": 0.76, "relaxed_force_constant_N_per_m": 379, "ligand's_intrinsic_charge_e": -0.47}, {"ligand": "F", "count": 2, "distances_Å": {"Rh–F": 1.81}, "bond_order": 0.74, "relaxed_force_constant_N_per_m": 459, "ligand's_intrinsic_charge_e": -0.48}], "angles_degrees": {"F–Rh–F": [98, 163]}, "centre's_charge_e": {"intrinsic": 1.44, "Bader": 1.58}, "centre's_intrinsic_spin_population": 1.53, "dipole_moment_D": 2.39, "highest_filled_level_eV": -9.05, "orbital_gap_eV": 3.88, "zero_point_energy_kJ_per_mol": 15.4, "entropy_at_298_K_J_per_mol_K": 317, "strongest_harmonic_infrared_bands_[cm⁻¹,km/mol]": [[154, 5], [183, 14], [202, 13], [620, 89], [727, 248]], "atoms_Å": "Rh 0.000 0.000 0.000; F -0.444 1.003 -1.483; F -1.561 0.158 0.903; F 1.688 -0.445 -0.477"}}, {"species": "SiH4", "name": "silane", "formula": "H4Si", "smiles": "[SiH4]", "spin": "singlet"}, {"species": "RhHF2", "name": "difluorohydridorhodium", "formula": "HF2Rh", "spin": "triplet", "⟨S²⟩_in_ωB97M-V": 2.008, "spins_tried": ["singlet", "triplet", "quintet"], "electronic_energies_of_other_low_spins_over_this_one_kJ_per_mol": {"broken-symmetry singlet (a mixture of spins, with ⟨S²⟩ = 0.98 in ωB97M-V)": {"ωB97M-V": 31.2, "PBE0-D3(BJ)": 30.8, "r²SCAN-D4": 31.3, "ωB97M(2)": 31.1}}, "starts_relaxed": {"by the learned potential": 42, "by DFT, until clearly higher": 15}, "in_PBE0-D3(BJ)": {"bonds_to_the_centre": [{"ligand": "H", "count": 1, "distances_Å": {"Rh–H": 1.531}, "bond_order": 0.88, "relaxed_force_constant_N_per_m": 270, "ligand's_intrinsic_charge_e": 0.01}, {"ligand": "F", "count": 2, "distances_Å": {"Rh–F": 1.837}, "bond_order": 0.68, "relaxed_force_constant_N_per_m": 382, "ligand's_intrinsic_charge_e": -0.53}], "angles_degrees": {"F–Rh–F": [172], "F–Rh–H": [87, 101]}, "centre's_charge_e": {"intrinsic": 1.05, "Bader": 1.13}, "centre's_intrinsic_spin_population": 1.68, "dipole_moment_D": 0.36, "highest_filled_level_eV": -8.24, "orbital_gap_eV": 3.49, "zero_point_energy_kJ_per_mol": 26.6, "entropy_at_298_K_J_per_mol_K": 292, "strongest_harmonic_infrared_bands_[cm⁻¹,km/mol]": [[173, 19], [188, 11], [536, 12], [661, 24], [718, 205]], "atoms_Å": "Rh 0.000 0.000 0.000; H -0.520 0.788 -1.205; F -1.645 0.276 0.769; F 1.699 -0.406 -0.544"}}, {"species": "SiH3F", "name": "fluorosilane", "formula": "H3FSi", "spin": "singlet", "starts_relaxed": {"by the learned potential": 16, "by DFT, until clearly higher": 3}, "in_PBE0-D3(BJ)": {"bonds_to_the_centre": [{"ligand": "H", "count": 3, "distances_Å": {"Si–H": 1.481}, "bond_order": 0.93, "relaxed_force_constant_N_per_m": 290, "ligand's_intrinsic_charge_e": -0.15}, {"ligand": "F", "count": 1, "distances_Å": {"Si–F": 1.601}, "bond_order": 0.66, "relaxed_force_constant_N_per_m": 518, "ligand's_intrinsic_charge_e": -0.57}], "angles_degrees": {"F–Si–H": [108], "H–Si–H": [111]}, "centre's_charge_e": {"intrinsic": 1.01, "Bader": 2.88}, "dipole_moment_D": 1.3, "highest_filled_level_eV": -9.79, "orbital_gap_eV": 9.32, "zero_point_energy_kJ_per_mol": 71.4, "entropy_at_298_K_J_per_mol_K": 239, "strongest_harmonic_infrared_bands_[cm⁻¹,km/mol]": [[717, 103], [871, 65], [954, 155], [979, 183], [2250, 287]], "atoms_Å": "Si 0.000 0.000 0.000; H 0.004 1.118 -0.970; H -0.949 0.270 1.104; H 1.362 -0.237 0.529; F -0.480 -1.324 -0.762"}}], "notes_on_the_results": {"doubts": ["The DFT code warned of RhF3 in CCSD(T) (reference not lowest), so that method's value is less sure.", "CCSD(T) is unsure for RhHF2, whose T1 diagnostic is 0.050.", "The DFT code warned of RhHF2 in CCSD(T) (reference not lowest), so that method's value is less sure.", "CCSD(T) is unsure for the saddle, whose T1 diagnostic is 0.048.", "The DFT code warned of the saddle in CCSD(T) (other roots, reference not lowest), so that method's value is less sure."]}, "run_times": ["search over shapes, conformers and spins, with the learned potential OrbMol-v2, 4 runs (4 to 5 atoms): 10 to 25 s each on 4 vCPUs (AMD EPYC, Intel Xeon).", "PBE0-D3(BJ) relaxations and vibrations, in the DFT code, 4 runs (4 to 5 atoms): 10 to 1,606 s each on 4 vCPUs (AMD EPYC).", "single points in four functionals, with PBE0's charges and bond orders, in the DFT code, 9 runs (4 to 9 atoms): 12 to 208 s each on 4 vCPUs (AMD EPYC).", "PBE0 single points without and with spin–orbit coupling, in the DFT code, 7 runs (4 to 9 atoms): 2 to 59 s each on 4 vCPUs (AMD EPYC).", "CCSD(T) in a triple-zeta basis, and MP2 in a quadruple-zeta one, in the DFT code, 6 runs (4 atoms): 102 to 513 s each on 8 vCPUs (AMD EPYC, Intel Xeon).", "CCSD(T) in a triple-zeta basis, and MP2 in a quadruple-zeta one, in the DFT code, 3 runs (5 atoms): 4 to 6 s each on 4 vCPUs (AMD EPYC).", "search for the saddle point, with the learned potential OrbMol-v2 (9 atoms): 103 s on 4 vCPUs (AMD EPYC).", "PBE0-D3(BJ) saddle search and vibrations, in the DFT code (9 atoms): 799 s on 4 vCPUs (AMD EPYC).", "ωB97M-V saddle search, relaxations and vibrations, in the DFT code (9 atoms): 1,621 s on 8 vCPUs (AMD EPYC).", "CCSD(T) in a triple-zeta basis, and MP2 in a quadruple-zeta one, in the DFT code, 2 runs (9 atoms): 1,797 to 4,074 s each on 16 vCPUs (AMD EPYC, Intel Xeon)."]}